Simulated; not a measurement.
{"series": "About 7.5 foreign atoms per nm² between two crystals of PtSi(010)", "what_changes": "their element", "about": "These values are gathered from the members' own records, and the series may have further members that aren't given here. A pair of members is compared in the methods that have both. The methods disagree on it if two put it in opposite orders, each by more than any stated margin, and it's otherwise too close to tell if one is within that margin. Signs are counted likewise. A percentage is null where the mean size is within the margin. Agreement between methods doesn't show that they're right.", "quantities": [{"quantity": "the specific resistance at 300 K, in fΩ m²", "methods_and_checks": ["Landauer transmission at zero bias between perfect leads, by plane-wave DFT, with every method on one structure. The value is 1/G − (1/G₁ + 1/G₂)/2, where G₁ and G₂ are the ballistic conductances of the two leads alone. A join with foreign atoms is in the lowest form that was found with the conductors' faces free to rearrange, and not as a process would leave it. Leads of one conductor are aligned or twinned, so their clean join has no ordinary grain boundary and little or no resistance, whereas two conductors' has its own. Its values can differ twofold between nearly tied forms, or between repeats. This method missed its lab check. On sharp joins of 27 pairs of elemental metals, the main method differed from the resistances measured in cold, mostly sputtered multilayers by a factor of 1.8 on average, with 16 too high, and several off by over threefold. A magnet counted by a quarter of the sum of its two spins' resistances. Without the 4 pairs that mix most in those samples the mean factor was 1.6. Where two pairs' measurements differ by over 75%, it ordered them rightly 83% of the time. Through a layer of h-BN it was many orders of magnitude under the one measurement, whose transferred sheet may not have been in clean contact. We found no usable measurement for a conducting liner, a residue or a compound's join."], "agreement": {"margin": 0.02, "all methods": {"on_each_pair's_order": {"agree": 2, "disagree": 1}}, "PBEsol against r²SCAN": {"on_each_pair's_order": {"agree": 2, "disagree": 0, "too_close_to_tell": 1}, "mean_difference": -0.37, "mean_absolute_difference_as_percent_of_the_mean_size": 5.4}, "LAK against r²SCAN": {"on_each_pair's_order": {"agree": 2, "disagree": 0, "too_close_to_tell": 1}, "mean_difference": 0.227, "mean_absolute_difference_as_percent_of_the_mean_size": 3.3}, "PBEsol+SOC against r²SCAN": {"on_each_pair's_order": {"agree": 2, "disagree": 0, "too_close_to_tell": 1}, "mean_difference": -0.337, "mean_absolute_difference_as_percent_of_the_mean_size": 5.2}}}, {"quantity": "the least work of separation that was found, with the foreign atoms free to take either face, in J/m²"}]}